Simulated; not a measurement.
{"formula": "CsRuV2O8", "space_group": "C2/m", "property": "effective masses", "method": {"name": "r²SCAN without spin–orbit coupling or phonons, as the bare bands' conductivity masses, averaged over each edge's carriers at 300 K", "program": "The DFT code and BoltzTraP2 26.3.1", "known_error": "We have no test on magnets or on bands as narrow as its holes', whose masses depend strongly on the functional, and whose real carriers often hop as small polarons."}, "notes": ["A carrier's mass is the harmonic mean over directions.", "The distance to the next band is the least at one k-point, among the states within 0.1 eV of the edge.", "The masses are averaged over magnetic domains.", "The moments are held in their order, which a real crystal may have lost at 300 K. Another order, even of nearly the same energy, can halve or double a heavy mass.", "Values are capped at 50 mₑ. A heavier mass is only rough, and the interpolation's noise can make it far too light.", "The remaining notes are on the crystal's structure and ground state.", "r²SCAN can choose the wrong magnetic order, or give one to a crystal that really has none."], "caution": "Some of these results are doubtful; see the notes after them.", "structure": {"cell": {"a": 8.908, "b": 5.578, "c": 8.486, "beta": 94.77}, "sites": [["Cs", "2a", 0, 0, 0], ["Ru", "2c", 0, 0, 0.5], ["V", "4i", 0.3704, 0, 0.6839], ["O", "4i", 0.214, 0, 0.5499], ["O", "4i", 0.3251, 0, 0.8645], ["O", "8j", 0.0213, 0.2416, 0.3415]], "relaxed_in": "r²SCAN", "starting_structure": "a calculated one from the Open Quantum Materials Database"}, "values": {"electron_mass_mₑ": 2.0, "electron_masses_by_direction_mₑ": {"along a": 1.0, "along b": 1.8, "normal to the ab plane": "over 50"}, "electron_density_of_states_mass_mₑ": 4.5, "effective_density_of_conduction_states_at_300_K_per_cm3": 2.4e+20, "distance_to_the_next_conduction_band_of_its_spin_eV": 0.23, "hole_mass_mₑ": 6.2, "hole_masses_by_direction_mₑ": {"along b": 2.3, "along a": 27, "normal to the ab plane": "over 50"}, "hole_density_of_states_mass_mₑ": 8.4, "effective_density_of_valence_states_at_300_K_per_cm3": 6.1e+20, "distance_to_the_next_valence_band_of_its_spin_eV": 0.02}, "ground_state": {"method": "r²SCAN", "program": "dft", "energy_above_hull_meV_per_atom": 9, "magnetic_order": "antiferromagnetic"}, "notes_on_the_results": {"notes": ["Electrons: 1.04 mₑ along a, 1.84 along b and 3700 normal to the ab plane, with a harmonic mean of 1.99. Their density-of-states mass, with all bands and valleys, is 4.48 mₑ. At the edge's own wavevector, the next band of its spin lies 0.34 eV higher. Among the states within 0.1 eV of the edge, that vertical distance falls to about 0.23 eV.", "Holes: 2.29 mₑ along b, 27.0 along a and 76 normal to the ab plane, with a harmonic mean of 6.17. Their density-of-states mass, with all bands and valleys, is 8.39 mₑ. At the edge's own wavevector, the next band of its spin lies 0.27 eV lower. Among the states within 0.1 eV of the edge, that vertical distance falls to about 0.02 eV.", "The gap of these bands, 1.04 eV, is well under HSE06's, 2.22, so their edges may be other states than the real ones, or have other shapes.", "The magnetic cell is twice as large as the crystal's primitive cell. That folds the bands, so the next band can be the same one, brought from another wavevector.", "The remaining notes are on the crystal's structure and ground state.", "In its magnetic order, a distortion shifts atoms by up to 0.02 Å, which is averaged out in the structure that is given.", "Without a U, the gap in r²SCAN of a compound with moments on an open d shell can be several times too narrow.", "The ground state leaves out spin–orbit coupling, which is strong on Ru, and can change or remove the moments, and with them the order and any gap."]}, "run_times": {"this_property": ["r²SCAN single point with band energies, 5 runs (24 atoms, 112 k-points, spin-polarised): from 38 s (bands at 68 k-points) to 2.2 min (bands at 320 k-points) on 16 vCPUs (Intel Xeon), summing to 8.3 min.", "BoltzTraP2, band interpolation and Boltzmann transport (24 atoms, 10 bands, 597 irreducible k-points): 7 s on 4 vCPUs (AMD EPYC).", "Together these used 2.2 vCPU-hours."]}}